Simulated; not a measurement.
{"material": "amorphous Ge₁₉Se₈₁", "family": "infrared chalcogenide glasses", "design": {"base": "Se", "second": "Ge", "second_percent": 19, "third": null, "third_percent": 0, "fourth": null, "fourth_percent": 0}, "nominal_atomic_percent": {"Ge": 19.0, "Se": 81.0}, "method": "One cell of this glass, which learned potentials quenched from the melt and DFT then relaxed. One cell's values scatter about the glass's. The melts were cooled under a load, which was chosen to bring six trial glasses near their measured densities. So fast a quench leaves more disorder than a real glass has, and the composition may really crystallise or unmix. VASP then calculated the cells in r²SCAN+rVV10 at one k-point, without spin. A learned potential proposes how the ions follow a strain or a field, and directions in which it slides are pinned. That can leave one cell's modulus a fifth too high. The moduli are Voigt's averages, an upper bound. Neighbours are counted within 0.4 Å of the sum of their covalent radii but not across four-membered rings, and their means are over the atoms. The mean bond length averages each kind of bond's median. The formation energy is from the elements' crystals and molecules, with no correction. The electrons' responses are plain r²SCAN's. The spectrum is of independent electrons on a finer mesh, with the empty bands raised by HSE06's shift. Tauc's line is fitted where α is 100,000 to 400,000 per cm. The index is at 1550 nm, from that spectrum alone. The index leaves out the defects' absorption, below the Tauc gap or under 0.25 eV in r²SCAN. A nearly gapless cell's index can be a fifth from the others'.", "check_against_measurements": {"summary": "Against measurements on chalcogenide films and glasses, this method's mean error, and its root-mean-square error in a change, were: density 3% low and 4% (32 cases, and 1 with no value); Young's modulus 14% low and 20% (32 cases); index 7% high and 11% (18 cases); dielectric constant κ 4% high and 24% (8 cases, and 2 with no value); Tauc gap 22% low and 29% (27 cases). Over amorphous materials of all sorts, they were 1% high and 2% for 50 bond lengths, and 1% high and 13% for 53 coordination numbers. Between like materials the Tauc gap did no better than predicting no change. There were too few cases to judge dielectric constant κ. No formation energy or thermal conductivity was compared.", "properties": {"density": {"bar": "met", "least_change_taken_as_resolved": "10%"}, "Young's modulus": {"bar": "missed, with an error in a change of 20%, against a bar of 13% and 44% for predicting no change", "least_change_taken_as_resolved": "22%"}, "refractive index": {"bar": "missed, with an error in a change of 11%, against a bar of 3.5% and 22% for predicting no change", "least_change_taken_as_resolved": "13%"}, "mean bond length": {"bar": "missed, with an error in a change of 2.7% among films, against a bar of 2% and 22% for predicting no change", "least_change_taken_as_resolved": "4%"}, "mean coordination number": {"bar": "missed, with an error in a change of 13% (15% among films), against a bar of 10% and 69% for predicting no change", "least_change_taken_as_resolved": "17%"}}, "failed": {"Tauc gap, between like materials": "an error in a change of 29%, against a bar of 9% and 24% for predicting no change"}}, "atoms_in_the_cell": {"Ge": 19, "Se": 81}, "density_g_per_cm3": 4.208, "youngs_modulus_gpa": 12.548, "mean_coordination": 2.38, "mean_bond_length_angstrom": 2.375, "formation_energy_ev_per_atom": -0.097, "bulk_modulus_gpa": 10.244, "shear_modulus_gpa": 4.842, "failures": [], "structure_from_the_learned_potential": {"cubic_cell_side_angstrom": 14.583, "positions_angstrom": {"Ge": [[2.495, 13.326, 0.348], [5.231, 14.119, 12.981], [0.146, 0.175, 1.388], [12.974, 0.28, 7.524], [8.115, 13.604, 0.19], [11.594, 9.373, 12.21], [1.143, 8.105, 0.23], [0.977, 5.267, 6.95], [13.869, 0.842, 11.126], [13.031, 7.502, 7.449], [4.107, 7.701, 13.503], [6.947, 6.145, 9.144], [10.923, 5.741, 13.196], [12.551, 2.718, 14.041], [10.199, 10.787, 0.081], [7.523, 6.806, 12.793], [5.763, 9.204, 7.365], [7.243, 13.197, 9.18], [11.774, 13.978, 4.946]], "Se": [[9.31, 6.994, 14.341], [14.57, 7.475, 9.263], [12.558, 10.522, 10.343], [11.463, 12.591, 10.622], [10.085, 3.347, 3.743], [3.46, 12.547, 12.962], [5.064, 0.886, 11.056], [7.895, 10.941, 9.661], [14.295, 2.779, 12.473], [12.604, 1.54, 5.546], [12.282, 4.893, 0.341], [0.213, 12.694, 0.229], [9.337, 10.103, 12.537], [3.545, 12.506, 2.345], [13.405, 12.578, 3.852], [5.79, 8.658, 5.036], [10.813, 7.627, 8.24], [0.823, 6.481, 3.044], [3.679, 7.801, 4.76], [1.607, 2.441, 4.734], [9.159, 1.559, 8.607], [6.181, 8.726, 13.103], [1.021, 4.724, 1.451], [10.57, 8.149, 2.591], [12.427, 10.032, 14.36], [12.747, 1.441, 1.459], [10.082, 4.005, 11.762], [12.777, 13.632, 12.259], [8.688, 0.102, 10.425], [1.278, 5.835, 13.942], [2.762, 4.421, 9.955], [11.394, 10.172, 5.668], [8.831, 4.347, 2.041], [7.098, 1.313, 7.537], [5.068, 7.561, 8.938], [0.599, 14.099, 3.639], [3.339, 8.581, 0.978], [10.42, 13.147, 0.175], [7.945, 5.98, 6.964], [2.408, 4.617, 5.147], [3.325, 1.143, 5.666], [8.612, 6.909, 10.667], [4.168, 5.31, 13.459], [4.013, 10.795, 7.807], [6.514, 4.823, 13.547], [7.975, 10.076, 7.501], [0.609, 14.072, 7.217], [5.193, 1.464, 4.292], [10.26, 8.269, 4.888], [6.161, 3.415, 5.176], [5.385, 0.947, 0.33], [2.164, 1.118, 0.583], [9.121, 9.978, 2.051], [4.915, 13.553, 9.722], [2.512, 8.266, 11.751], [11.374, 13.147, 7.149], [7.15, 12.705, 12.8], [7.381, 13.654, 6.849], [4.516, 3.633, 8.498], [3.674, 11.419, 5.558], [13.583, 9.408, 6.1], [9.963, 14.224, 3.446], [0.946, 13.051, 9.283], [0.981, 3.655, 8.716], [5.521, 5.004, 3.527], [13.293, 5.44, 6.273], [1.521, 0.327, 10.593], [7.59, 6.012, 3.121], [1.702, 7.427, 7.631], [12.537, 1.717, 9.339], [12.236, 7.135, 11.761], [0.869, 9.506, 12.912], [2.25, 9.836, 4.718], [10.488, 2.065, 13.059], [8.897, 1.452, 4.464], [10.089, 5.436, 7.651], [7.703, 1.353, 0.062], [6.244, 4.035, 9.988], [14.06, 8.048, 1.88], [7.245, 12.576, 2.186], [5.375, 11.334, 1.503]]}}, "structure_relaxed_by_dft": {"cubic_cell_side_angstrom": 14.532, "positions_angstrom": {"Ge": [[2.615, 13.168, 0.449], [5.343, 14.004, 13.043], [0.249, 0.089, 1.572], [12.905, 0.002, 7.582], [8.256, 13.515, 0.203], [11.632, 9.135, 12.043], [1.288, 8.623, 0.368], [0.966, 5.413, 6.715], [14.014, 0.667, 11.123], [12.858, 7.451, 7.311], [4.108, 7.897, 13.106], [6.827, 5.867, 9.064], [10.783, 5.475, 13.161], [12.546, 2.451, 14.001], [10.337, 10.714, 14.463], [7.428, 6.744, 12.659], [5.606, 9.03, 7.431], [7.299, 13.013, 9.11], [11.638, 13.864, 4.95]], "Se": [[9.146, 6.743, 14.307], [14.305, 7.316, 9.193], [12.574, 10.276, 10.136], [11.605, 12.373, 10.611], [10.043, 3.429, 4.106], [3.55, 12.449, 12.962], [5.21, 0.82, 11.111], [8.08, 10.765, 9.472], [14.361, 2.585, 12.517], [12.578, 1.389, 5.672], [12.077, 4.579, 0.4], [0.307, 12.562, 0.379], [9.408, 9.916, 12.404], [3.67, 12.183, 2.373], [13.225, 12.443, 3.796], [5.368, 8.77, 5.045], [10.645, 7.463, 8.128], [14.349, 7.56, 3.483], [3.12, 8.37, 4.772], [1.612, 2.906, 4.279], [9.151, 1.464, 8.471], [6.26, 8.797, 12.733], [0.964, 5.949, 2.185], [11.119, 8.297, 2.356], [12.512, 9.816, 14.156], [12.807, 1.371, 1.579], [10.042, 3.69, 11.729], [13.156, 13.237, 12.185], [8.751, 14.518, 10.312], [0.203, 6.554, 0.033], [2.526, 4.231, 9.745], [11.106, 9.991, 5.613], [9.152, 4.609, 2.276], [7.039, 1.256, 7.513], [4.916, 7.245, 8.858], [0.546, 13.885, 3.823], [3.608, 8.426, 0.803], [10.568, 13.081, 0.039], [7.831, 5.695, 6.895], [2.49, 4.997, 4.946], [2.957, 1.358, 5.394], [8.562, 6.559, 10.566], [4.036, 5.586, 12.557], [4.102, 10.659, 8.31], [6.082, 5.003, 13.542], [7.848, 9.856, 7.335], [0.575, 13.681, 7.216], [4.984, 1.331, 4.192], [10.39, 8.001, 4.547], [5.962, 3.304, 4.943], [5.502, 0.817, 0.489], [2.283, 1.008, 0.779], [9.347, 9.887, 1.916], [5.009, 13.409, 9.812], [2.469, 8.669, 11.545], [11.193, 12.931, 7.119], [7.251, 12.572, 12.801], [7.249, 13.538, 6.781], [4.369, 3.329, 8.465], [3.812, 11.736, 6.208], [13.35, 9.498, 6.125], [9.936, 14.278, 3.357], [1.165, 12.88, 9.33], [0.856, 3.604, 8.283], [5.506, 4.754, 3.082], [13.235, 5.53, 5.928], [1.715, 0.353, 10.417], [7.473, 5.975, 3.202], [1.55, 7.542, 7.622], [12.503, 1.417, 9.427], [12.079, 6.817, 11.646], [1.028, 9.95, 12.917], [2.078, 10.578, 5.298], [10.526, 1.723, 12.973], [8.773, 1.478, 4.417], [10.002, 5.247, 7.613], [7.792, 1.319, 0.1], [6.135, 3.744, 9.904], [0.41, 9.621, 2.339], [7.356, 12.489, 2.196], [5.553, 11.164, 1.46]]}}, "run_times": ["melt and quench on a learned NEP in LAMMPS, and an anneal on PET-MAD-S 1.6, 6 runs (100 atoms): 662 to 1,177 s each on 4 vCPUs (AMD EPYC, Intel Xeon).", "r²SCAN+rVV10 relaxation in VASP, 6 runs (100 atoms): 343 to 1,573 s each on 16 vCPUs (AMD EPYC, Intel Xeon).", "r²SCAN response to a field in VASP, 4 runs (100 atoms): 1,077 to 2,618 s each on 16 vCPUs (AMD EPYC, Intel Xeon).", "r²SCAN+rVV10 force constants in VASP, 4 runs (100 atoms): 422 to 824 s each on 16 vCPUs (AMD EPYC, Intel Xeon).", "r²SCAN+rVV10 elastic constants in VASP, 6 runs (100 atoms): 700 to 1,347 s each on 16 vCPUs (AMD EPYC, Intel Xeon).", "HSE06 levels in VASP, 4 runs (100 atoms): 149 to 388 s each on 16 vCPUs (AMD EPYC, Intel Xeon).", "r²SCAN optical spectrum in VASP, 4 runs (100 atoms): 370 to 726 s each on 16 vCPUs (AMD EPYC, Intel Xeon)."]}